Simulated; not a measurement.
{"formula": "NdBi2O4Br", "space_group": "P4/mmm", "property": "point defect", "of": {"defect": "Sn on Bi's site"}, "method": {"name": "HSE06 supercell at one k-point, with the atoms held where r²SCAN left them after a search in PBEsol, and corrected for its size", "program": "VASP 6.6.1, with our DFT code for the band gap and the permittivities, and pydefect 0.10.1 for the correction"}, "notes": ["Charges from +1 to −1 were calculated, in a supercell of 64 atoms whose images lie 11.2 Å apart. There, at one mean-value k-point, away from Γ, VASP relaxed eight defect structures with PBEsol, and then, with r²SCAN, the best at each charge that the defect held. A relaxation stops, often at its first step in the second functional, once it is predicted to gain under 4 meV more in the first or 8 meV in the second, and that gain is counted. One that runs out of steps may have up to 50 meV left. The size correction (after Kumagai and Oba) uses a static permittivity of 15 to 35 by axis.", "Only the nearest neighbours are listed, so longer bonds may be left out.", "The remaining notes are on the crystal's structure and ground state.", "Nd is calculated as trivalent, with its 4f electrons held in the core, so their moment and levels are left out. Its PAW file is pslibrary's, regenerated with an added f projector that was set by agreement with VASP.", "The gap in r²SCAN is typically 20 to 30% too narrow, by our tests.", "With spin–orbit coupling a gap in r²SCAN is usually too narrow, so it needn't be nearer the real one than the gap without.", "The ground state's values with spin–orbit coupling are our DFT code's without it, plus the changes that VASP finds in r²SCAN, since our DFT code can't add it with our PAW files that hold 4f electrons in the core."], "caution": "The crystal's structure or ground state is in some doubt; see the notes after the results.", "structure": {"cell": {"a": 3.945, "c": 9.344}, "sites": [["Nd", "1a", 0, 0, 0], ["Bi", "2h", 0.5, 0.5, 0.272], ["O", "4i", 0, 0.5, 0.1571], ["Br", "1b", 0, 0, 0.5]], "relaxed_in": "r²SCAN", "starting_structure": "a measured one from the Crystallography Open Database"}, "values": {"host_band_gap_eV": 2.14, "stable_charges": [1, 0, -1], "transition_levels": [{"charges": "+1/0", "above_valence_band_eV": 1.28, "below_conduction_band_eV": 0.86}, {"charges": "0/-1", "above_valence_band_eV": 1.56, "below_conduction_band_eV": 0.58}]}, "ground_state": {"method": "r²SCAN", "program": "our DFT code", "energy_above_hull_meV_per_atom": 0, "magnetic_order_without_4f_moments": "none"}, "notes_on_the_results": {"notes": ["VASP then ran HSE06 on three of the defect's structures and on the perfect cell, with the atoms held. Those are the states that were stable in r²SCAN or might become so, and the hybrid hasn't tested any other charge. The valence-band top is the perfect cell's highest level, moved by r²SCAN's step from its k-point to the true top, and the gap of 2.1 eV is HSE06's by our DFT code. These values leave out spin–orbit coupling, which narrows the ground state's gap by 0.17 eV. The 4f electrons of Nd are held in the core, so any band edge, level or trapping that they would bring is left out.", "As the Fermi level rises through the gap, the defect's charge goes from +1 to 0, then −1. (+1/0) lies 1.28 eV above the valence-band top and 0.86 eV below the conduction-band bottom. (0/−1) lies 1.56 eV above the valence-band top and 0.58 eV below the conduction-band bottom.", "Counting from the valence-band top, the study from r²SCAN's energies, in the same gap, has (+1/0) at 1.26 eV; (0/−1) at 1.61 eV.", "At a charge of −1, it has 4 O at 2.28 Å, where Bi had 4 O at 2.25 Å. At a charge of 0, with one unpaired electron and 48% of the atoms' spin on one Sn, it has 4 O at 2.14 Å, where Bi had 4 O at 2.25 Å. At a charge of +1, it has 4 O at 2.04 Å, where Bi had 4 O at 2.25 Å, and lies 0.4 Å off the site.", "The remaining notes are on the crystal's structure and ground state.", "The ground state's band edges weren't searched for again with spin–orbit coupling, so its gap with that may be too wide."], "on_the_method": {"known_error": "Twenty donors' levels were 0.13 eV from measured ones on average, but the eight deeper than 0.1 eV were 0.3 off and the worst 1.2."}}, "run_times": {"this_property": ["Our DFT code, r²SCAN single point, 2 runs (8 atoms): 5 s (64 k-points) and 6 s (256 k-points) on 4 vCPUs (Intel Xeon).", "Our DFT code, HSE06 single point with band energies (8 atoms, 64 k-points, bands at 1 k-point): 20 s on 16 vCPUs (Intel Xeon).", "Our DFT code, r²SCAN single point with band energies (8 atoms, 128 k-points, bands at 4 k-points): 5 s on 4 vCPUs (AMD EPYC).", "Our DFT code, r²SCAN DFPT Γ-point phonons, permittivity and Born charges with their ground state (8 atoms, 100 k-points, 400-point k-mesh for the field's response in a reduced basis, 1,176-point k-mesh for the sum of the electric susceptibility): 61 s on 16 vCPUs (AMD EPYC).", "pydefect, finite-size charge corrections, 9 runs: 2 to 4 s each on 4 vCPUs, summing to 25 s.", "Its runs, timed or not, include those on the perfect crystal, and the semilocal search for the defect's structures."]}}